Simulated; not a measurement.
{"formula": "Ca2AlSn2", "space_group": "C2/m", "property": "relaxed structure and formation energy", "method": {"name": "r²SCAN", "program": "dft", "known_error": "On alloys and other crystals with few anions or none in our tests, it missed measured formation enthalpies by 0.05 eV per atom and volumes by 1.5% on average. Its competing phases and elements may have used any of our builds. Put on one zero, their energies agreed within 0.13 meV per atom in nine of ten, but about one magnetic run in fifty ended in another state."}, "notes": ["A learned potential took the relaxation's first steps, and DFT finished it. No distortion of lower symmetry was looked for, except any that an order of spins or orbitals brings, so the crystal may be unstable against one.", "The values with spin–orbit coupling rest on a further run, with no atom moved. All the others leave it out.", "The hull is built from a list of measured and predicted phases of these elements, in the same method. Most of those were relaxed by a learned potential and then loosely by DFT, which in a few left the potential's cell as it was.", "The states at the Fermi level are averaged over about 0.1 eV.", "A label such as Ca1 counts that element's sites, in the structure's order.", "The formation energy is relative to fcc Ca, fcc Al and grey Sn.", "Our list of phases has no other structure of this formula, so none was compared.", "r²SCAN puts grey tin, the reference for Sn, about 0.1 eV per atom too far below white tin, the metal (against the real difference in Mehl et al., arXiv:2010.07168). So a metal's formation energy can be about 0.1 eV too high for each Sn atom, as our fit to measured intermetallics also finds, with a wide scatter. That changes its energy above the hull only where elemental Sn is a competing phase."], "values": {"formation_energy_eV_per_atom": -0.557, "energy_above_hull_meV_per_atom": 45, "cohesive_energy_eV_per_atom": 3.41, "band_gap_eV": 0.0, "states_at_fermi_level_per_eV_per_atom": 0.3, "unenhanced_sommerfeld_coefficient_mJ_per_K2_per_mol_of_atoms": 0.7, "density_g_per_cm3": 4.19, "volume_Å3_per_atom": 27.28, "magnetic_order": "none", "formation_energy_with_spin_orbit_eV_per_atom": -0.559, "band_gap_with_spin_orbit_eV": 0.0, "states_at_fermi_level_with_spin_orbit_per_eV_per_atom": 0.29, "dimensions_of_bonding": 3, "is_polar": false, "nearest_neighbours_Å": {"Al–Sn": 2.78, "Ca–Sn": 3.16}, "neighbours": {"Ca1": "7 Sn at 3.24 to 3.69 Å, 4 Al (2 at 3.28, 1 at 3.60 and 1 at 3.82 Å) and 2 Ca at 3.71 and 3.89 Å", "Ca2": "6 Sn at 3.16 to 3.47 Å, 2 Al at 3.46 Å and 2 Ca at 3.75 and 3.89 Å", "Al": "4 Sn (1 at 2.78, 1 at 2.79 and 2 at 2.80 Å) and 6 Ca at 3.28 to 3.82 Å", "Sn1": "3 Al (1 at 2.78 and 2 at 2.80 Å), 6 Ca at 3.16 to 3.69 Å and 1 Sn at 3.39 Å", "Sn2": "1 Al at 2.79 Å, 1 Sn at 2.97 Å and 7 Ca (4 at 3.24, 1 at 3.32 and 2 at 3.47 Å)"}, "shortest_distances_of_other_pairs_Å": {"Al–Al": 3.89}, "lowest_mixture_of_other_formulas": [{"formula": "Ca3Al2Sn3", "space_group": "Pnma", "share_of_atoms": 0.8, "formation_energy_eV_per_atom": -0.566, "structure_is_by_analogy": true}, {"formula": "CaSn", "space_group": "Cmcm", "share_of_atoms": 0.2, "formation_energy_eV_per_atom": -0.75, "structure_is_from": "the Materials Project"}], "energy_above_that_mixture_meV_per_atom": 45}, "structure": {"cell": {"a": 11.731, "b": 4.712, "c": 10.984, "beta": 116.03}, "sites": [["Ca", "4i", 0.0039, 0, 0.1707], ["Ca", "4i", 0.1763, 0, 0.6044], ["Al", "4i", 0.3044, 0, 0.1562], ["Sn", "4i", 0.339, 0, 0.9218], ["Sn", "4i", 0.4632, 0, 0.6132]], "relaxed_in": "r²SCAN", "before_relaxation": {"source": "a calculated one from the Alexandria database", "space_group": "C2/m", "cell": {"a": 11.722, "b": 4.724, "c": 11.02, "beta": 115.74}, "sites": [["Ca", "4i", 0.0058, 0, 0.1728], ["Ca", "4i", 0.1776, 0, 0.6061], ["Al", "4i", 0.3034, 0, 0.1603], ["Sn", "4i", 0.344, 0, 0.9269], ["Sn", "4i", 0.4617, 0, 0.6124]]}}, "notes_on_the_results": {"notes": ["No moments survive from a start with parallel spins.", "It has no gap, as the valence and conduction bands overlap, by at least 0.61 eV.", "With spin–orbit coupling it has no gap, as the valence and conduction bands overlap by at least 0.55 eV. Without it there is none, as they overlap by at least 0.61 eV. The two overlaps come from different k-points, so a change in them needn't all be the coupling's."]}, "run_times": {"relaxation_and_ground_state": ["The learned potential PET-MAD, first guess at the structure, which DFT may not use (10 atoms): 14 s on 4 vCPUs (AMD EPYC).", "r²SCAN single point, 2 runs (10 atoms): 10 s (128 k-points, light settings) and 19 s (40 k-points, spin-polarised) on 4 vCPUs (AMD EPYC).", "r²SCAN single point, 2 runs (10 atoms): 8 s (128 k-points, spin-polarised, light settings) and 11 s (384 k-points) on 16 vCPUs (AMD EPYC).", "r²SCAN relaxation (10 atoms, 144 k-points, 6 steps): 15 s on 16 vCPUs (AMD EPYC).", "r²SCAN single point with band energies, 2 runs (10 atoms, 196 k-points): 9 s (bands at 25 k-points) and 27 s (bands at 270 k-points) on 16 vCPUs (AMD EPYC).", "r²SCAN single point with density of states (10 atoms, 100 k-points, 800-point k-mesh for the density of states): 12 s on 16 vCPUs (AMD EPYC).", "r²SCAN+SOC single point with density of states (10 atoms, 100 k-points, 800-point k-mesh for the density of states): 46 s on 16 vCPUs (AMD EPYC).", "r²SCAN+SOC single point with band energies (10 atoms, 100 k-points, bands at 14 k-points): 13 s on 16 vCPUs (AMD EPYC).", "Together these used 40 vCPU-minutes."]}}